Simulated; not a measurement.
{"formula": "AgSnSbSe3", "space_group": "P2_1/m", "property": "spin–orbit splittings at the band edges", "method": {"name": "r²SCAN with spin–orbit coupling", "program": "dft", "known_error": "In our tests on 11 semiconductors with no atom heavier than tellurium, r²SCAN's split-off energies were typically 5% under the measured ones (in Carrier and Wei, arXiv:cond-mat/0403409), while its gaps are usually too narrow, and its spin splittings have had only one test against measurement (Sakano et al., arXiv:1205.3005)."}, "notes": ["The bands, and so the gap, were made self-consistent with spin–orbit coupling, with no atom moved.", "The crystal has an inversion, which with time reversal keeps every level twofold, so no band's spins are split.", "Coordinates of k are in the reciprocal axes of the conventional cell.", "The remaining notes are on the crystal's structure and ground state.", "r²SCAN+rVV10 puts Cu's and Ag's filled d levels too high, so such a compound's gap is typically 0.6 to 1.1 eV too narrow, and can close."], "values": {"r²SCAN_gap_without_the_coupling_eV": 0.69, "r²SCAN_gap_with_the_coupling_eV": 0.66, "valence_top_at": "near k = (0.17, 0.03, −0.22)", "conduction_bottom_at": "near k = (0.23, 0.4, 0.34)", "valence_spin_splitting_meV": 0, "valence_spin_splitting_coefficient_α_eV_Å": 0, "conduction_spin_splitting_meV": 0, "conduction_spin_splitting_coefficient_α_eV_Å": 0}, "structure": {"cell": {"a": 8.505, "b": 4.016, "c": 9.248, "beta": 100.44}, "sites": [["Ag", "2e", 0.0747, 0.25, 0.0951], ["Sn", "2e", 0.2102, 0.25, 0.7746], ["Sb", "2e", 0.6836, 0.25, 0.6278], ["Se", "2e", 0.1001, 0.25, 0.3839], ["Se", "2e", 0.5785, 0.25, 0.3384], ["Se", "2e", 0.74, 0.25, -0.0028]], "relaxed_in": "r²SCAN+rVV10", "starting_structure": "a calculated one from the Alexandria database"}, "ground_state": {"method": "r²SCAN+rVV10", "program": "dft", "energy_above_hull_meV_per_atom": 73, "magnetic_order": "none"}, "notes_on_the_results": {"notes": ["Without the coupling, neither edge is a threefold level that lies clear of the other bands, so no split-off energy is given."]}, "run_times": {"this_property": ["r²SCAN single point, 2 runs (12 atoms): 11 s (36 k-points) and 23 s (120 k-points) on 4 vCPUs (AMD EPYC).", "r²SCAN single point with band energies, 4 runs (12 atoms, 72 k-points): from 11 s (bands at 40 k-points) to 14 s (bands at 65 k-points) on 16 vCPUs (AMD EPYC), summing to 52 s.", "r²SCAN+SOC single point with band energies (12 atoms, 48 k-points, with a search for the band edges over many further k-points): 19 s on 16 vCPUs (AMD EPYC).", "Together these used 21 vCPU-minutes."]}}